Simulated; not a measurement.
{"material": "amorphous Ta₆₁Ti₂₆La₁₃ oxide", "nominal_atomic_percent": {"La": 4.01, "O": 69.14, "Ta": 18.83, "Ti": 8.02}, "how_its_cells_were_made": "The learned potential PET-MAD-S 1.6 cooled 6 melts of about 99 atoms (starting temperature 3800 to 4400 K) at 85 to 97 K/ps, with its pressure corrected to DFT's, to 45% of their starting temperature, and then to 300 K in a few ps. VASP, in r²SCAN+rVV10 without spin, then relaxed each glass's atoms and volume at 0 K. Springs kept the hot anions from pairing. So fast a quench leaves more disorder than a real glass has, and the composition may really crystallise or unmix.", "cells": 6, "density": {"method": "The volume that VASP's r²SCAN+rVV10 gave after the learned potential's quench.", "known_error": "It was 4% from the measured density (root mean square) in 45 oxide glasses and dense films.", "g_per_cm3": 6.67}, "thermal_conductivity": {"method": "Calculated by the harmonic theory of Allen and Feldman, in r²SCAN+rVV10 without spin, by our plane-wave PAW DFT code. That relaxed each cell's atoms again at its volume, to 0.003 eV/Å, and found its force constants by perturbation theory, at 500 eV and Γ. They were interpolated to 4×4×4 wavevectors, with the long-ranged forces of the Born charges. A mode's diffusivity sums its couplings to the others by the heat flux, and we gave that sum's delta function a Gaussian's standard deviation of 1 to 1.2 meV, which is four spacings of the lower half of the modes. The modes have Bose–Einstein statistics, and the structure is frozen at every temperature. Anharmonicity, the long free paths of sound waves, any electrons' heat and a film's interfaces are left out.", "known_error": "It usually reads low, and it failed its check on films. For about 55 bulk oxide glasses at room temperature, it gave a median 0.8 of the measured value, and 0.65 to 1.1 for eight in ten. About a quarter of those were measured as diffusivities, which we multiplied by our own heat capacities. For 19 oxide and nitride films the median was 0.8 too, but that range was 0.5 to 1.6, and it predicted the changes between one laboratory's films no better than assuming none. In–Zn and In–Ga–Zn oxides read 0.45 to 0.75, and no oxide of Hf or Zr could be checked. Other temperatures are nearly unchecked, and the cold values can be much lower still, as Si₃N₄'s was at 100 K.", "numerical_tests": "In tests on three to fourteen oxide cells each, other k-points, a higher cutoff or HSE06 moved the value at 300 K by under 2%. Twice the atoms moved Al₂O₃'s by 2%, and SiO₂'s by −1 ± 8%. VASP's force constants, with our own sum, agreed within 3% in two cells.", "cautions": ["Some of these results are doubtful; see the notes after them."], "at_300_k_w_per_m_k": 0.716, "its_standard_error_over_the_cells": 0.03, "by_cell_at_300_k_w_per_m_k": {"1": 0.776, "2": 0.782, "3": 0.706, "4": 0.73, "5": 0.617, "6": 0.685}, "thermal_diffusivity_at_300_k_mm2_per_s": 0.316, "by_temperature_w_per_m_k": {"100 K": 0.365, "150 K": 0.496, "200 K": 0.593, "250 K": 0.664, "300 K": 0.716, "400 K": 0.785, "500 K": 0.824, "600 K": 0.849}, "notes_on_the_results": {"cautions": ["In cell 4, some interpolated modes away from Γ are imaginary, and are left out."]}}, "minimum_thermal_conductivity": {"method": "Cahill and Pohl's formula, for comparison, with the speeds of sound from Voigt's averages of VASP's r²SCAN+rVV10 elastic constants. For those a learned potential proposed how the ions follow a strain.", "known_error": "For about 75 oxides and nitrides, the value at 300 K was a median 1.0 times the measured one, and 0.7 to 1.6 for eight in ten. Such cells' Young's moduli average about a fifth under the measured ones, so the speeds are probably a tenth low.", "longitudinal_and_transverse_speeds_km_per_s": [4.27, 2.31], "at_300_k_w_per_m_k": 0.8, "at_high_temperature_w_per_m_k": 0.87}, "thermodynamics": {"method": "Our harmonic sums over the same r²SCAN+rVV10 modes of our DFT code, at constant volume.", "known_error": "They weren't checked against measurements. They leave out anharmonicity, expansion, the glass transition and the configurational entropy.", "heat_capacity_j_per_g_k": {"100 K": 0.146, "150 K": 0.215, "200 K": 0.269, "250 K": 0.309, "300 K": 0.34, "400 K": 0.38, "500 K": 0.404, "600 K": 0.418}, "vibrational_entropy_at_300_k_j_per_k_and_mole_of_atoms": 20.3, "zero_point_energy_mev_per_atom": 70.7}, "vibrations": {"method": "Our sums over the same harmonic r²SCAN+rVV10 modes and Allen–Feldman diffusivities of our DFT code, with the cells pooled. A participation ratio is 1 where all atoms share a mode's energy equally.", "known_error": "They weren't checked against measurements. In four cells of various glasses, VASP's wavenumbers agreed within about 5 cm⁻¹ (root mean square). So small a cell describes the lowest band poorly, and overstates a localised mode's participation ratio.", "columns": ["per cent of the modes", "their mean diffusivity in mm²/s", "per cent of the conductivity at 300 K", "their mean participation ratio at Γ", "per cent of the infrared intensity at Γ, by the Born charges of every cell"], "by_wavenumber_per_cm": {"0 to 50": [2.6, 0.696, 7.8, 0.21, 0.2], "50 to 100": [8.2, 0.453, 15.6, 0.24, 0.8], "100 to 150": [8.8, 0.355, 13.0, 0.3, 1.8], "150 to 200": [8.8, 0.3, 10.6, 0.38, 3.2], "200 to 250": [8.6, 0.28, 9.3, 0.41, 5.3], "250 to 300": [7.9, 0.305, 8.9, 0.4, 7.7], "300 to 350": [7.5, 0.305, 8.0, 0.37, 8.2], "350 to 400": [6.6, 0.267, 5.9, 0.34, 6.9], "400 to 450": [6.1, 0.24, 4.5, 0.32, 7.1], "450 to 500": [5.5, 0.21, 3.3, 0.26, 6.5], "500 to 550": [4.6, 0.194, 2.3, 0.21, 8.2], "550 to 600": [4.1, 0.224, 2.2, 0.2, 10.2], "600 to 650": [4.3, 0.269, 2.5, 0.23, 10.7], "650 to 700": [4.2, 0.251, 2.0, 0.22, 10.3], "700 to 750": [2.4, 0.269, 1.1, 0.21, 3.7], "750 to 800": [1.8, 0.37, 1.0, 0.24, 2.8], "800 to 850": [2.2, 0.306, 0.9, 0.22, 2.1], "850 to 900": [2.4, 0.241, 0.7, 0.17, 2.1], "900 to 950": [2.3, 0.19, 0.4, 0.13, 1.7], "950 to 1000": [0.9, 0.081, 0.1, 0.07, 0.5]}}, "dielectric_response": {"method": "Perturbation theory in r²SCAN+rVV10 by our DFT code, on a shifted 2×2×2 mesh, with the ions' part from the harmonic modes at Γ. One soft mode can dominate that part in a cell, so these are medians over every cell.", "known_error": "These weren't themselves checked against measurements. In 356 oxide cells both constants were a median 2% above those of a method in VASP, whose static constant erred by about 25% against measured oxides. That one was 1.6 to 1.8 times too high for five of nine films with much La or Zr, and only 0.4 to 0.6 of the four highest measured constants, those of Nb₂O₅, SrTa₂O₆, LaLuO₃ and a bismuth borate.", "electronic_dielectric_constant": 4.43, "static_dielectric_constant": 21.2, "mean_born_charges_e": {"La": 4.53, "O": -2.49, "Ta": 6.06, "Ti": 4.93}}, "run_times": ["r²SCAN+rVV10 relaxation, perturbation theory with a field and Allen–Feldman sums in our DFT code, 6 runs (97 to 104 atoms): 571 to 763 s each on 16 vCPUs (AMD EPYC)."]}